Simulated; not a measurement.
{"formula": "C16H20Gd2O20S2", "space_group": "P-1", "property": "magnetic ground state among collinear orders", "method": {"name": "r²SCAN+rVV10", "program": "dft", "known_error": "On compounds whose moments are Gd's in our tests, it told rightly whether a magnet has a net moment or is an antiferromagnet in 74 of 88, and gave a net moment to 14 of the 68 antiferromagnets. Its competing phases and elements may have used one too. Put on one zero, their energies agreed within 0.13 meV per atom in nine of ten, but about one magnetic run in fifty ended in another state."}, "notes": ["The formula unit of a net moment is GdH₁₀C₈O₁₀S.", "The moments are spins alone, and a site's is that within a sphere whose radius is about 0.4 of its atom's shortest bond.", "This is the lowest state found from 16 collinear starts.", "The gap in r²SCAN+rVV10 is typically 20 to 30% too narrow, by our tests."], "caution": "Some of these results are doubtful; see the notes after them.", "values": {"magnetic_order": "ferromagnetic", "kind_of_order_is_decided_in_this_method": false, "net_moment_μB_per_formula_unit": 7.0, "magnetisation_T": 0.28, "site_moments_μB": {"Gd": 6.89}}, "structure": {"cell": {"a": 7.654, "b": 8.547, "c": 10.277, "alpha": 71.01, "beta": 87.17, "gamma": 68.71}, "sites": [["Gd", "2i", 0.1697, 0.2243, 0.1084], ["H", "2i", 0.2212, 0.2408, 0.6343], ["H", "2i", 0.2581, 0.8314, 0.4022], ["H", "2i", 0.2687, 0.3361, 0.3848], ["H", "2i", 0.2871, 0.6328, 0.2696], ["H", "2i", 0.2561, 0.5518, 0.0697], ["H", "2i", 0.3003, 0.0399, 0.4262], ["H", "2i", 0.4495, 0.3885, 0.1329], ["H", "2i", 0.4319, 0.8799, 0.9722], ["H", "2i", 0.425, 0.0525, 0.8605], ["H", "2i", 0.4685, 0.0769, 0.344], ["C", "2i", 0.0883, 0.9158, 0.0324], ["C", "2i", 0.1765, 0.417, 0.8079], ["C", "2i", 0.2081, 0.4841, 0.6593], ["C", "2i", 0.2171, 0.6524, 0.5924], ["C", "2i", 0.2292, 0.3706, 0.5832], ["C", "2i", 0.2463, 0.7041, 0.4529], ["C", "2i", 0.2552, 0.424, 0.4433], ["C", "2i", 0.2641, 0.5905, 0.3782], ["O", "2i", 0.0212, 0.8803, 0.7153], ["O", "2i", 0.0578, 0.5148, 0.8657], ["O", "2i", 0.0877, 0.7738, 0.0223], ["O", "2i", 0.2177, 0.935, 0.0887], ["O", "2i", 0.2674, 0.2555, 0.8752], ["O", "2i", 0.2936, 0.9233, 0.6023], ["O", "2i", 0.3173, 0.4224, 0.102], ["O", "2i", 0.3394, 0.0847, 0.3338], ["O", "2i", 0.3339, 0.6739, 0.8144], ["O", "2i", 0.5101, 0.0768, 0.111], ["S", "2i", 0.2175, 0.7924, 0.6879]], "relaxed_in": "r²SCAN+rVV10", "starting_structure": "a measured one from the Crystallography Open Database"}, "ground_state": {"method": "r²SCAN+rVV10", "program": "dft", "energy_above_hull_meV_per_atom": 116}, "notes_on_the_results": {"notes": ["The lowest orders that were compared lie within 1 meV per magnetic atom of each other, so in this method the crystal would order only below about 10 K, if at all, unless other pairs of spins couple more strongly.", "Its volume ends 5% smaller than in the measured structure from which it began. The calculation leaves out thermal and zero-point expansion.", "The magnetic order is undecided, since the lowest states are too close to rank with confidence. One of them has opposed spins and no net moment, and the values are for another."]}}